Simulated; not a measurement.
{"material": "amorphous Si₆₇Al₃₃ oxide", "family": "silicate glasses and oxynitrides", "design": {"base": "Si", "second": "Al", "second_percent": 33, "third": null, "third_percent": 0, "fourth": null, "fourth_percent": 0, "nitrogen": 0}, "nominal_atomic_percent": {"Al": 11.64, "O": 64.73, "Si": 23.63}, "method": "One cell of this glass, which learned potentials quenched from the melt and DFT then relaxed. One cell's values scatter about the glass's. Springs kept the hot anions from pairing. So fast a quench leaves more disorder than a real glass has, and the composition may really crystallise or unmix. VASP then calculated the cells in r²SCAN+rVV10 at one k-point, without spin. A cell counts as relaxed if no force is over 0.15 eV/Å. A learned potential proposes how the ions follow a strain or a field, and directions in which it slides are pinned. That can leave one cell's modulus a fifth too high. The moduli are Voigt's averages, an upper bound. Neighbours are counted within 1.32 times the cation's usual distance to its three nearest anions, and their means are over the cations. The mean bond length averages each kind of bond's median. The formation energy is from the elements' crystals and molecules, whose runs had their own cutoff and k-meshes, with no correction. The electrons' responses are plain r²SCAN's. The spectrum is of independent electrons on a finer mesh, with the empty bands raised by HSE06's shift. Tauc's line is fitted where α is 30,000 to 200,000 per cm, and no gap is given where it ends well below the cells' lowest transitions. The index is at 633 nm, from ε∞ in a finite field, with that spectrum's dispersion.", "check_against_measurements": {"summary": "Against measurements on dense films and bulk glasses of oxides and oxynitrides, this method's mean error, and its root-mean-square error in a change, were: density 1% low and 5% (45 cases); Young's modulus 18% low and 21% (29 cases); index 1% high and 3% (34 cases); dielectric constant κ 3% low and 37% (76 cases); Tauc gap 13% low and 23% (31 cases, and 1 with no value). Over amorphous materials of all sorts, they were 1% high and 2% for 50 bond lengths, and 1% high and 13% for 53 coordination numbers. No formation energy or thermal conductivity was compared.", "properties": {"density": {"bar": "met", "least_change_taken_as_resolved": "12%"}, "Young's modulus": {"bar": "missed, with an error in a change of 21% (23% among films), against a bar of 11% and 64% for predicting no change", "least_change_taken_as_resolved": "26%"}, "refractive index": {"bar": "missed, with an error in a change of 4.1% among films, against a bar of 3.5% and 19% for predicting no change", "least_change_taken_as_resolved": "7%"}, "dielectric constant κ": {"bar": "missed, with an error in a change of 37% (45% among films), against a bar of 15% and 90% for predicting no change", "least_change_taken_as_resolved": "57%"}, "Tauc gap": {"bar": "missed, with an error in a change of 23%, against a bar of 9% and 39% for predicting no change", "least_change_taken_as_resolved": "26%"}, "mean bond length": {"bar": "missed, with an error in a change of 2.7% among films, against a bar of 2% and 22% for predicting no change", "least_change_taken_as_resolved": "4%"}, "mean coordination number": {"bar": "missed, with an error in a change of 13% (15% among films), against a bar of 10% and 69% for predicting no change", "least_change_taken_as_resolved": "17%"}}}, "atoms_in_the_cell": {"Al": 12, "O": 66, "Si": 24}, "density_g_per_cm3": 2.215, "youngs_modulus_gpa": 76.138, "mean_coordination": 4.028, "mean_bond_length_angstrom": 1.664, "formation_energy_ev_per_atom": -2.991, "static_dielectric_constant": 4.227, "refractive_index": 1.474, "tauc_gap_ev": 6.43, "bulk_modulus_gpa": 45.573, "shear_modulus_gpa": 31.165, "electronic_dielectric_constant": 2.149, "hse06_gap_between_levels_at_gamma_ev": 5.635, "failures": [], "structure_from_the_learned_potential": {"cubic_cell_side_angstrom": 11.546, "positions_angstrom": {"Al": [[3.101, 6.238, 2.654], [6.592, 2.336, 2.607], [10.287, 4.712, 1.564], [8.779, 1.753, 4.849], [5.789, 5.51, 2.307], [8.766, 9.532, 2.992], [2.653, 3.952, 4.686], [7.136, 2.661, 10.845], [4.885, 11.016, 6.474], [2.243, 9.112, 5.544], [1.24, 3.871, 2.007], [9.13, 8.348, 6.414]], "O": [[3.493, 7.897, 11.412], [8.653, 2.145, 10.167], [10.332, 9.961, 2.445], [7.176, 4.377, 10.702], [2.536, 9.923, 1.367], [9.987, 0.821, 1.484], [4.902, 0.59, 7.792], [8.73, 0.193, 5.509], [2.215, 9.82, 3.989], [3.303, 7.064, 7.816], [10.151, 9.024, 10.261], [7.074, 6.301, 3.217], [11.249, 3.732, 2.979], [7.75, 7.902, 7.309], [8.037, 4.964, 6.947], [7.572, 10.735, 3.395], [10.456, 4.773, 7.784], [3.406, 5.178, 5.841], [8.712, 9.201, 4.931], [0.333, 5.019, 0.824], [0.909, 9.439, 6.581], [3.82, 9.405, 6.605], [5.91, 4.671, 5.51], [1.028, 3.897, 5.22], [8.158, 8.379, 1.909], [0.809, 0.046, 2.477], [3.491, 2.568, 4.342], [2.307, 4.729, 3.086], [5.474, 8.407, 8.483], [9.97, 4.625, 5.131], [9.39, 6.08, 1.866], [5.679, 1.301, 3.582], [5.812, 1.964, 9.972], [3.929, 0.159, 5.255], [6.423, 10.392, 5.929], [7.358, 6.928, 9.762], [9.525, 3.348, 0.942], [8.444, 2.166, 3.134], [9.574, 11.42, 9.315], [4.523, 6.108, 3.723], [6.855, 6.329, 0.8], [4.229, 5.872, 1.319], [2.51, 5.5, 10.865], [1.0, 8.484, 11.282], [7.408, 0.863, 8.184], [7.734, 9.486, 9.313], [0.605, 10.153, 9.141], [5.917, 3.838, 2.276], [6.094, 3.087, 7.619], [9.98, 6.878, 6.291], [10.017, 9.537, 7.651], [1.406, 5.363, 7.536], [9.678, 1.974, 7.726], [7.673, 2.804, 5.537], [7.38, 1.89, 0.972], [5.08, 5.979, 10.406], [0.586, 2.776, 7.527], [11.491, 10.822, 0.122], [0.588, 4.148, 9.76], [1.848, 3.185, 0.527], [10.625, 2.165, 5.292], [3.32, 0.443, 2.772], [2.106, 7.32, 5.52], [11.542, 0.234, 7.06], [2.057, 7.416, 2.009], [5.186, 7.197, 6.08]], "Si": [[2.235, 10.807, 2.719], [1.344, 4.424, 11.147], [7.063, 8.124, 8.711], [8.939, 2.004, 1.542], [8.792, 1.244, 8.888], [0.082, 9.627, 10.615], [11.037, 1.738, 6.945], [9.273, 9.859, 9.196], [4.144, 1.123, 4.01], [9.557, 5.366, 6.559], [2.253, 8.457, 0.783], [6.672, 5.854, 10.756], [11.035, 11.142, 1.65], [7.978, 6.821, 1.997], [0.379, 4.273, 8.156], [7.698, 10.605, 4.999], [5.96, 1.614, 8.411], [3.83, 6.32, 11.322], [2.405, 6.289, 6.71], [4.483, 8.056, 7.281], [4.899, 5.848, 5.284], [0.063, 10.253, 7.609], [11.136, 3.664, 4.639], [6.943, 3.838, 6.47]]}}, "structure_relaxed_by_dft": {"cubic_cell_side_angstrom": 11.547, "positions_angstrom": {"Al": [[3.094, 6.24, 2.659], [6.603, 2.338, 2.607], [10.293, 4.708, 1.574], [8.782, 1.748, 4.85], [5.776, 5.509, 2.31], [8.774, 9.524, 3.01], [2.65, 3.965, 4.69], [7.137, 2.666, 10.852], [4.87, 11.013, 6.471], [2.242, 9.113, 5.538], [1.243, 3.863, 2.01], [9.146, 8.355, 6.413]], "O": [[3.509, 7.905, 11.417], [8.647, 2.14, 10.169], [10.334, 9.956, 2.448], [7.188, 4.38, 10.7], [2.521, 9.928, 1.364], [9.984, 0.811, 1.476], [4.897, 0.58, 7.797], [8.723, 0.193, 5.523], [2.217, 9.833, 3.99], [3.302, 7.073, 7.822], [10.156, 9.019, 10.256], [7.06, 6.292, 3.226], [11.248, 3.729, 2.982], [7.762, 7.917, 7.308], [8.034, 4.969, 6.948], [7.584, 10.742, 3.396], [10.452, 4.77, 7.791], [3.405, 5.181, 5.85], [8.717, 9.204, 4.93], [0.331, 5.005, 0.826], [0.912, 9.433, 6.579], [3.818, 9.411, 6.594], [5.903, 4.668, 5.515], [1.029, 3.893, 5.226], [8.146, 8.374, 1.935], [0.805, 0.053, 2.481], [3.48, 2.58, 4.318], [2.291, 4.742, 3.094], [5.48, 8.413, 8.476], [9.973, 4.63, 5.137], [9.385, 6.07, 1.885], [5.683, 1.311, 3.585], [5.812, 1.977, 9.97], [3.93, 0.185, 5.259], [6.408, 10.393, 5.917], [7.358, 6.931, 9.76], [9.534, 3.343, 0.948], [8.446, 2.156, 3.134], [9.575, 11.422, 9.311], [4.517, 6.098, 3.726], [6.856, 6.329, 0.804], [4.229, 5.873, 1.328], [2.511, 5.509, 10.872], [1.01, 8.478, 11.269], [7.404, 0.858, 8.186], [7.738, 9.491, 9.319], [0.603, 10.157, 9.138], [5.935, 3.838, 2.263], [6.099, 3.079, 7.609], [9.988, 6.881, 6.297], [10.02, 9.537, 7.648], [1.4, 5.365, 7.532], [9.673, 1.974, 7.721], [7.685, 2.813, 5.526], [7.382, 1.891, 0.972], [5.084, 5.972, 10.415], [0.586, 2.774, 7.527], [11.492, 10.814, 0.122], [0.595, 4.147, 9.762], [1.876, 3.191, 0.536], [10.62, 2.164, 5.291], [3.325, 0.445, 2.766], [2.115, 7.323, 5.516], [11.535, 0.231, 7.05], [2.057, 7.415, 2.0], [5.184, 7.199, 6.082]], "Si": [[2.233, 10.812, 2.714], [1.354, 4.421, 11.147], [7.068, 8.131, 8.71], [8.945, 1.998, 1.539], [8.793, 1.243, 8.883], [0.09, 9.622, 10.61], [11.037, 1.739, 6.944], [9.28, 9.859, 9.192], [4.141, 1.135, 4.001], [9.558, 5.369, 6.566], [2.257, 8.46, 0.776], [6.677, 5.857, 10.761], [11.038, 11.137, 1.65], [7.972, 6.814, 2.011], [0.379, 4.272, 8.16], [7.695, 10.607, 5.002], [5.957, 1.612, 8.41], [3.832, 6.324, 11.329], [2.402, 6.293, 6.714], [4.48, 8.064, 7.28], [4.898, 5.847, 5.288], [0.068, 10.255, 7.604], [11.136, 3.666, 4.643], [6.948, 3.839, 6.462]]}}, "run_times": ["melt and quench on the learned potential PET-MAD-S 1.6 (with VASP's single points, to correct its pressure), 5 runs (102 atoms): 2,657 to 6,260 s each on 4 vCPUs (AMD EPYC, Intel Xeon).", "r²SCAN+rVV10 relaxation in VASP, 6 runs (102 atoms): 228 to 1,161 s each on 16 vCPUs (AMD EPYC, Intel Xeon).", "r²SCAN response to a field in VASP, 4 runs (102 atoms): 692 to 1,538 s each on 16 vCPUs (AMD EPYC, Intel Xeon).", "r²SCAN+rVV10 force constants in VASP, 4 runs (102 atoms): 444 to 593 s each on 16 vCPUs (AMD EPYC, Intel Xeon).", "r²SCAN+rVV10 elastic constants in VASP, 6 runs (102 atoms): 639 to 1,081 s each on 16 vCPUs (AMD EPYC, Intel Xeon).", "HSE06 levels in VASP, 4 runs (102 atoms): 137 to 164 s each on 16 vCPUs (AMD EPYC).", "r²SCAN optical spectrum in VASP, 4 runs (102 atoms): 389 to 730 s each on 16 vCPUs (AMD EPYC).", "r²SCAN response to a field in VASP (again, by damped steps, as the Born charges had missed their sum rule), 2 runs (102 atoms): 1,189 to 1,974 s each on 16 vCPUs (AMD EPYC, Intel Xeon).", "melt and quench on the learned potential PET-MAD-S 1.6 (102 atoms): 4,333 s on 4 vCPUs (AMD EPYC)."]}